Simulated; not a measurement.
{"formula": "Mg3Cu2Ga4", "space_group": "C2/m", "property": "orbital make-up of the electronic states", "method": {"name": "r²SCAN, with Löwdin's projections of the states", "program": "our DFT code", "known_error": "In our tests on 61 crystals, our DFT code and VASP agreed within 0.05 eV on a centre and 1 point on a share nine times in ten, but another choice of orbitals often changes a share by 10 to 60% of itself, and typically moves a centre by 0.1 eV, or by 0.3 for an early metal's d and 0.7 for a metal's p."}, "notes": ["Our DFT code projects the states on free atoms' orbitals, made orthogonal by Löwdin's method, and our own script averages over energy, so counts and shares are approximate.", "A shell's centre is the mean energy of the middle 80% of its filled states, over all its element's atoms, and its marks are the means around their 10% and 90% points. Its count includes its share of the bonds, so a formally empty shell has one too.", "Energies are from the Fermi level, and states are counted down to −12 eV, or −17 for Ga 4s and Ga 4p. A shell may have gaps between its marks, so its centre is a mean and needn't be a level. Weight in a distant band can pull a mark far out, and the centre too.", "Densities of states are of both spins, and are converged to about 5%, except beside narrow peaks and in dips. Those at the Fermi level are averaged over about 0.1 eV, so beside a steep edge they take in its tail.", "The rest of the states lies in shells that aren't named, such as most elements' outer s, or in no orbital, as between the atoms. Most metals' empty p shells aren't projected on, so their neighbours' counts and shares take in part of that weight."], "caution": "The crystal's structure or ground state is in some doubt; see the notes after the results.", "structure": {"cell": {"a": 9.635, "b": 4.166, "c": 8.285, "beta": 114.59}, "sites": [["Mg", "2a", 0, 0, 0], ["Mg", "4i", 0.3192, 0, 0.37], ["Cu", "4i", 0.4104, 0, 0.7391], ["Ga", "4i", 0.0211, 0, 0.3576], ["Ga", "4i", 0.2626, 0, 0.9156]], "relaxed_in": "r²SCAN", "starting_structure": "a calculated one from the Alexandria database"}, "values": {"filled_shells": {"Cu 3d": {"electrons_per_atom": 9.8, "centre_eV": -3.45, "lower_mark_eV": -4.1, "upper_mark_eV": -2.7}, "Ga 4s": {"electrons_per_atom": 1.3, "centre_eV": -6.68, "lower_mark_eV": -9.6, "upper_mark_eV": -2.0}, "Ga 4p": {"electrons_per_atom": 2.9, "centre_eV": -3.3, "lower_mark_eV": -7.4, "upper_mark_eV": -0.6}}, "states_at_the_fermi_level_per_eV_per_atom": 0.28, "mean_states_per_eV_per_atom_in_ranges_from_the_fermi_level": {"−1.5 to 0 eV": 0.33, "−0.3 to 0 eV": 0.31, "0 to 0.3 eV": 0.28, "0 to 1.5 eV": 0.27}, "shares_at_the_fermi_level_percent": {"Ga 4p": 69, "Ga 4s": 7, "Cu 3d": 6, "the rest": 17}, "states_at_the_fermi_level_per_eV_per_atom_of_its_element": {"Cu 3d": 0.079, "Ga 4s": 0.047, "Ga 4p": 0.44}}, "ground_state": {"method": "r²SCAN", "program": "our DFT code", "energy_above_hull_meV_per_atom": 50, "magnetic_order": "none"}, "notes_on_the_results": {"notes": ["Within 1.5 eV of the Fermi level the density of states, per eV and atom and averaged over about 0.1 eV, is highest (0.35) at −0.90 eV. Within 1.5 eV of the Fermi level it is lowest (0.25) at +0.55 eV.", "The remaining notes are on the crystal's structure and ground state.", "The crystal's relaxation moved far from the starting structure."]}, "run_times": {"this_property": ["Our DFT code, r²SCAN single point with density of states (9 atoms, 10×10×10 k-mesh, 18×18×18 k-mesh for the density of states): 94 s on 16 vCPUs (AMD EPYC)."]}}